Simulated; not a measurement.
{"formula": "K2TiO3", "space_group": "Cmcm", "property": "effective masses", "method": {"name": "r²SCAN without spin–orbit coupling or phonons, as the bare bands' conductivity masses, averaged over each edge's carriers at 300 K", "program": "The DFT code and BoltzTraP2 26.3.1", "known_error": "In our tests against HSE06 with spin–orbit coupling, r²SCAN's mean masses were 8% off for the electrons of 12 semiconductors and 13% off for the holes of nine, which were mostly too light."}, "notes": ["A carrier's mass is the harmonic mean over directions.", "The distance to the next band is the least at one k-point, among the states within 0.1 eV of the edge.", "Values are capped at 50 mₑ. A heavier mass is only rough, and the interpolation's noise can make it far too light.", "Coordinates of k are in the reciprocal axes of the conventional cell.", "The remaining notes are on the crystal's structure and ground state.", "In a wide-gap oxide of Ti, V, Nb, Ta, Mo or W, the gap in r²SCAN is typically 0 to 15% below the measured edge of absorption, by our tests."], "values": {"electron_mass_mₑ": 2.2, "electron_masses_by_direction_mₑ": {"along c": 1.1, "along a": 3.3, "along b": 6.3}, "electron_density_of_states_mass_mₑ": 2.5, "effective_density_of_conduction_states_at_300_K_per_cm3": 9.7e+19, "conduction_bottom_at": "zone-boundary point k = (1, 0, 0)", "distance_to_the_next_conduction_band_eV": 0.67, "hole_mass_mₑ": 2.3, "hole_masses_by_direction_mₑ": {"along c": 1.0, "along b": 3.1, "along a": "over 50"}, "hole_density_of_states_mass_mₑ": 4.6, "effective_density_of_valence_states_at_300_K_per_cm3": 2.5e+20, "valence_top_at": "zone-boundary point k = (1, 0, 0)", "distance_to_the_next_valence_band_eV": 0.0}, "structure": {"cell": {"a": 10.029, "b": 6.955, "c": 5.446}, "sites": [["K", "8g", 0.1624, 0.1482, 0.25], ["Ti", "4c", 0, 0.5852, 0.25], ["O", "4c", 0, 0.8379, 0.25], ["O", "8e", 0.3737, 0, 0]], "relaxed_in": "r²SCAN", "starting_structure": "a calculated one from the Materials Project"}, "ground_state": {"method": "r²SCAN", "program": "dft", "energy_above_hull_meV_per_atom": 0, "magnetic_order": "none"}, "notes_on_the_results": {"notes": ["Holes, whose edge lies at the zone-boundary point k = (1, 0, 0): 1.01 mₑ along c, 3.10 along b and 58 along a, with a harmonic mean of 2.26. Their density-of-states mass, with all bands and valleys, is 4.60 mₑ. At the edge's own wavevector, the next band lies 0.07 eV lower. Among the states within 0.1 eV of the edge, that vertical distance falls to zero."]}, "run_times": {"this_property": ["r²SCAN single point with band energies (12 atoms, 75 k-points, bands at 58 k-points): 11 s on 4 vCPUs (AMD EPYC).", "r²SCAN single point with band energies, 4 runs (12 atoms, 75 k-points): from 10 s (bands at 239 k-points) to 21 s (bands at 320 k-points) on 16 vCPUs (AMD EPYC), summing to 57 s.", "BoltzTraP2, band interpolation and Boltzmann transport (12 atoms, 5 bands, 525 irreducible k-points): 7 s on 4 vCPUs (AMD EPYC).", "Together these used 16 vCPU-minutes."]}}